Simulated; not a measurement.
{"formula": "KHgFe2I8", "space_group": "P-1", "property": "Bader charges", "method": {"name": "r²SCAN+U+rVV10 (U = 2.5 eV on Fe), with Bader's analysis of the density", "program": "our DFT code", "known_error": "In our tests on over 100 crystals, our DFT code's and VASP's mean charges of an element differed by 0.01 e in the median, and by about 0.3 e at most, in perchlorates, where our DFT code's match a calculation with all the electrons."}, "notes": ["Sites are numbered by element in the order of the structure's list, and are given only where an element's atoms differ by 0.05 e or more.", "A Bader charge is not an oxidation state: in a salt it's usually smaller, and in an alloy it also counts how the atoms share the space.", "Our own script averages the atoms' charges, and gives any maximum of the density on a bond between two like atoms of a non-metal or metalloid to those atoms.", "Electrons between the atoms, as in an electride, count as an atom's unless the density has a maximum there.", "The values leave out spin–orbit coupling.", "The remaining notes are on the crystal's structure and ground state.", "r²SCAN+U+rVV10 can choose the wrong magnetic order, or give one to a crystal that really has none.", "With a U, an order of the d orbitals can distort a crystal far more than it really does."], "caution": "The crystal's structure or ground state is in some doubt; see the notes after the results.", "values": {"mean_charges_e": {"K": 0.89, "Hg": 0.5, "Fe": 1.06, "I": -0.44}, "charges_of_unlike_sites_e": {"I1": -0.41, "I2": -0.46, "I3": -0.55, "I4": -0.34}, "mean_basin_volumes_Å3": {"K": 27.2, "Hg": 23.3, "Fe": 15.2, "I": 48.1}}, "structure": {"cell": {"a": 6.991, "b": 7.246, "c": 10.378, "alpha": 89.92, "beta": 84.9, "gamma": 62.86}, "sites": [["K", "1a", 0, 0, 0], ["Hg", "1b", 0, 0, 0.5], ["Fe", "2i", 0.3295, 0.3218, 0.7505], ["I", "2i", 0.0282, 0.6778, 0.3113], ["I", "2i", 0.3201, 0.673, 0.6824], ["I", "2i", 0.3355, 0.3132, 0.9979], ["I", "2i", 0.3443, 0.0298, 0.3391]], "relaxed_in": "r²SCAN+U+rVV10 (U = 2.5 eV on Fe)", "starting_structure": "a calculated one from the Alexandria database"}, "ground_state": {"method": "r²SCAN+U+rVV10", "program": "our DFT code", "energy_above_hull_meV_per_atom": 103, "magnetic_order": "antiferromagnetic", "kind_of_order_is_decided_in_this_method": false}, "notes_on_the_results": {"notes": ["The remaining notes are on the crystal's structure and ground state.", "The crystal's relaxation began in space group P-3 with 12 atoms in the primitive cell, and didn't keep that symmetry.", "The magnetic order is undecided, since the states that were compared may fill their orbitals differently.", "The ground state's Fermi level lies about 0.3 eV below a gap of about 1.0 eV, with 2 holes between them for every 24 atoms.", "The crystal comes out as a metal with its U, which suits insulators: a U favours moments, and an order of charges or orbitals that would open a gap can be missed."]}, "run_times": {"this_property": ["Our DFT code, r²SCAN+U+rVV10 single point with Bader charges (24 atoms, 100 k-points, spin-polarised): 12 min on 16 vCPUs (Intel Xeon)."]}}